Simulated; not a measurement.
{"formula": "Ti6Ni5Ir", "space_group": "C2/m", "property": "Mössbauer parameters", "of": {"nucleus": "193Ir"}, "method": {"name": "r²SCAN", "program": "dft", "known_error": "These runs use the DFT code's usual PAW data, as the ground state did."}, "notes": ["The hyperfine field rests on the calculated magnetic order, leaves out its orbital and dipolar parts, which can be as large, and isn't given as a value. It has hardly been tested at this nucleus, and may be several times off.", "Spin–orbit coupling is left out, which can move the gradients at and beside Ir. In our tests it moved some heavy elements' by next to nothing, and Bi's in Bi₂Se₃ by over half.", "The gradients are those of the magnetic state, whose order, uneven filling of the orbitals or slight distortion can give a site a gradient or an asymmetry that the structure's symmetry forbids.", "The remaining notes are on the crystal's structure and ground state.", "r²SCAN can give a metal moments that are too large, or that the real one lacks, and can choose the wrong order."], "caution": "The crystal's structure or ground state is in some doubt; see the notes after the results.", "values": {"sites": {"Ir": {"isomer_shift_mm_per_s": 2.23, "quadrupole_splitting_mm_per_s": -1.9, "Vzz_1e21_V_per_m2": -12.2, "asymmetry": 0.19, "Vzz_axis": "towards a neighbouring Ni", "contact_hyperfine_field_T": null}}}, "structure": {"cell": {"a": 13.639, "b": 5.972, "c": 4.33, "beta": 111.8}, "sites": [["Ti", "4g", 0, 0.2442, 0], ["Ti", "8j", 0.1746, 0.2486, 0.705], ["Ni", "2c", 0, 0, 0.5], ["Ni", "4i", 0.1574, 0, 0.224], ["Ni", "4i", 0.3429, 0, 0.79], ["Ir", "2d", 0, 0.5, 0.5]], "relaxed_in": "r²SCAN", "starting_structure": "a calculated one from the Alexandria database"}, "ground_state": {"method": "r²SCAN", "program": "dft", "energy_above_hull_meV_per_atom": 34, "magnetic_order": "antiferromagnetic", "kind_of_order_is_decided_in_this_method": false}, "notes_on_the_results": {"notes": ["The parameters are for atoms at rest. Velocities are for the γ ray of 73 keV. The splitting has the sign of eQVzz, for the ground level's tabulated quadrupole moment Q of +751 mb (Stone, IAEA, INDC(NDS)-0833, 2021).", "At Ir the calculation gives a contact hyperfine field of size 4.2 T.", "By Löwdin's projections in the DFT code, Ir's d orbitals hold 8.01 electrons, and dxy + dx²−y² − (dxz + dyz)/2 − dz² is +0.01, with z along the axis of Vzz. These counts move charge from anions to cations, so they compare only between sites with like neighbours, and to about 0.03 electron. A positive imbalance makes Vzz more positive, but uneven p orbitals, which aren't counted, often outweigh it.", "The isomer shift is against Ir metal, from the density at the nucleus by a straight line that is fitted to the measured shifts of 7 sites. So few sites make the known error itself unsure, and five of them are complex ions, which we calculated in salts of our own choice.", "The remaining notes are on the crystal's structure and ground state.", "The magnetic order is undecided, since the lowest states are too close to rank with confidence.", "In its magnetic order, a distortion shifts atoms by up to 0.06 Å, which is averaged out in the structure that is given."]}, "run_times": {"this_property": ["r²SCAN single point with electric field gradients (24 atoms, 9×9×9 k-mesh, spin-polarised): 11 min on 60 vCPUs (Intel Xeon).", "r²SCAN single point with electric field gradients on a coarser k-mesh as a check (24 atoms, 336 k-points, spin-polarised): 7.0 min on 16 vCPUs (Intel Xeon).", "r²SCAN single point (24 atoms, 288 k-points, spin-polarised): 11 min on 16 vCPUs (Intel Xeon).", "Together these used 16 vCPU-hours."]}}